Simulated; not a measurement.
{"formula": "GdI3", "space_group": "C2/m", "property": "magnetic ground state among collinear orders", "method": {"name": "r²SCAN+rVV10", "program": "dft", "known_error": "On compounds whose moments are Gd's in our tests, it told rightly whether a magnet has a net moment or is an antiferromagnet in 74 of 88, and gave a net moment to 14 of the 68 antiferromagnets. Its competing phases and elements may have used any of our builds. Put on one zero, their energies agreed within 0.13 meV per atom in nine of ten, but about one magnetic run in fifty ended in another state."}, "notes": ["The moments are spins alone, and a site's is that within a sphere whose radius is about 0.4 of its atom's shortest bond.", "The values with spin–orbit coupling rest on a further run, with no atom moved and the spins started along c. All the others leave it out.", "The gap of a halide in r²SCAN+rVV10 is typically 25 to 35% too narrow, by our tests.", "With spin–orbit coupling a gap in r²SCAN+rVV10 is usually too narrow, so it needn't be nearer the real one than the gap without."], "caution": "Some of these results are doubtful; see the notes after them.", "structure": {"cell": {"a": 7.569, "b": 13.096, "c": 7.444, "beta": 109.8}, "sites": [["Gd", "4g", 0, 0.1665, 0], ["I", "4i", 0.2407, 0, 0.2548], ["I", "8j", 0.2463, 0.1704, 0.7495]], "relaxed_in": "r²SCAN+rVV10", "starting_structure": "a calculated one from the Alexandria database"}, "values": {"magnetic_order": "antiferromagnetic", "kind_of_order_is_decided_in_this_method": true, "net_moment_μB_per_formula_unit": 0.0, "site_moments_μB": {"Gd": [7.01, -7.01]}, "with_spin_orbit": {"sizes_of_spin_moments_μB": {"Gd": 6.98}}, "without_it_on_the_same_k_points": {"sizes_of_spin_moments_μB": {"Gd": 7.01}}, "list_of_orders": [{"order": "the ground state's order (spins opposed in all of the Gd–Gd pairs at 4.37 Å and half at 7.45 Å)", "energy_meV_per_magnetic_atom": -1.0}, {"order": "spins opposed in 2/3 of the Gd–Gd pairs at 4.37 Å and half at 7.45 Å", "energy_meV_per_magnetic_atom": -0.8}, {"order": "spins opposed in 2/3 of the Gd–Gd pairs at 4.37 Å and 1/4 at 7.45 Å", "energy_meV_per_magnetic_atom": -0.7}, {"order": "spins opposed in 2/3 of the Gd–Gd pairs at 4.37 Å and 3/4 at 7.45 Å", "energy_meV_per_magnetic_atom": -0.7}, {"order": "parallel spins", "energy_meV_per_magnetic_atom": 0}]}, "ground_state": {"method": "r²SCAN+rVV10", "program": "dft", "energy_above_hull_meV_per_atom": 0}, "notes_on_the_results": {"notes": ["By their coarse meshes of k-points, the list's energies can be several meV off.", "Spins are opposed in all of the Gd–Gd pairs at 4.37 Å. The spins form alternating (010) layers, 2.2 to 4.4 Å apart.", "This is the lowest state found from 17 collinear starts. The list's distances and energies, per Gd, are from rougher runs with fewer k-points, on the structure relaxed from parallel spins. With the two compared states relaxed and with the full k-points, this state lies 1.0 meV per Gd below parallel spins. The list leaves out further states, from −0.5 up."]}}